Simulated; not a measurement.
{"formula": "U3Au3Sn4", "space_group": "I-43d", "property": "altermagnetism and spin splitting", "method": {"name": "r²SCAN", "program": "The DFT code and BoltzTraP2 26.3.1", "known_error": "Its classing of a given order agreed with a second analysis for all 137 antiferromagnets in our tests, and r²SCAN overstated the largest splitting by 40% in the one metal that we set against photoemission (Yang et al., arXiv:2405.12575)."}, "notes": ["These values belong to the calculated collinear order, which may well not be the real one, and another order would have others.", "The remaining notes are on the crystal's structure and ground state.", "A partly filled 5f shell has several states in r²SCAN, and a calculation can end in one that is up to 0.1 eV per atom above the lowest, with another gap and another ranking of the magnetic orders. In our tests, r²SCAN's volumes for metals with moments on uranium ran from 4% too small to 7% too large.", "The moments on uranium are the spins alone, without the orbital moment, which opposes the spin and is usually as large or larger. The real moments on uranium, and their order, may be quite different, and in many such metals they vanish.", "DFT can miss strong correlation in the 5f bands of uranium, so the real states at the Fermi level may be quite different.", "r²SCAN can give a metal moments that are too large, or that the real one lacks, and can choose the wrong order."], "caution": "The crystal's structure or ground state is in some doubt; see the notes after the results.", "values": {"is_altermagnet": true, "largest_spin_moment_within_a_sphere_μB": 2.52, "wave_type": "d", "mean_splitting_in_the_top_1_eV_of_filled_states_eV": 0.021, "mean_splitting_in_the_bottom_1_eV_of_empty_states_eV": 0.033, "largest_splitting_in_those_filled_states_eV": 0.183, "largest_spin_polarisation_of_a_current_percent": null, "is_clearly_below_other_sorts_of_order": null, "best_other_order_less_best_altermagnet_meV_per_magnetic_atom": 6.8}, "structure": {"cell": {"a": 9.988}, "sites": [["U", "12a", 0.375, 0, 0.25], ["Au", "12b", 0.875, 0, 0.25], ["Sn", "16c", 0.0879, 0.0879, 0.0879]], "relaxed_in": "r²SCAN", "starting_structure": "a calculated one from the Materials Project"}, "ground_state": {"method": "r²SCAN", "program": "dft", "energy_above_hull_meV_per_atom": 0, "magnetic_order": "antiferromagnetic"}, "notes_on_the_results": {"notes": ["In the calculated order, spins are opposed in 2/3 of the U–U pairs at 4.67 Å and in 1/3 at 5.58 Å. The real crystal's pattern can be another.", "It is an altermagnet, of d-wave type. No translation or inversion takes one spin's atoms to the other's, but a glide reflection does. So the two spins' bands are split, with a sign that changes across two surfaces through Γ. Of the orders that were searched, the best that isn't an altermagnet lies 6.8 meV per U higher. An order that alternates from cell to cell is no altermagnet. For each of the 4 distinct ways to double the cell, the one that is most like this order was also run, with no atom moved from this order's own relaxed structure. The lowest of those, which alternates across the (110) planes, lies 6.9 meV per U higher. The energy that is given for the best other order counts the lowest of the doubled cells too.", "The splittings leave out spin–orbit coupling, and are between each band and the same band of the other spin at its k-point. A mean splitting is over a mesh of 251 k-points that is skewed to keep off the planes where symmetry allows no splitting. The largest splitting found in the top 1 eV of the filled states is 0.18 eV, between −0.04 and +0.14 eV from the Fermi level, at a point near k = (0.41, 0.07, 0.05). Bands are paired in order of energy, which understates a splitting where they cross. By BoltzTraP2, at 300 K and with one relaxation time for both spins, a current is polarised by 4% at most, which is less than the k-mesh resolves. Here k is in the reciprocal axes of the conventional cell.", "The remaining notes are on the crystal's structure and ground state.", "A distortion to a lower symmetry strains the crystal by up to 0.7% and shifts atoms by up to 0.02 Å, which is averaged out in the structure that is given."]}, "run_times": {"this_property": ["r²SCAN single point with band energies (20 atoms, 6×6×6 k-mesh, bands at 125 k-points, spin-polarised): 9.5 min on 16 vCPUs (AMD EPYC).", "BoltzTraP2, band interpolation and Boltzmann transport for one spin (20 atoms, 13 bands, 242 irreducible k-points): 3 s on 16 vCPUs (AMD EPYC).", "r²SCAN single point, 5 runs (spin-polarised): from 4.4 min (20 atoms, 128 k-points) to 43 min (40 atoms, 64 k-points) on 16 vCPUs, summing to 84 min.", "Together these used 25 vCPU-hours."]}}